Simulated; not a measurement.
{"formula": "CdS2", "space_group": "Pa-3", "property": "dielectric response", "method": {"name": "r²SCAN perturbation theory, at 0 K", "program": "dft", "known_error": "In our tests against measurements, in r²SCAN, electronic permittivities of main-group and closed-shell compounds were typically 4% too high (65 crystals), and static ones under 20 were 4% off (85, mostly measured at room temperature)."}, "notes": ["The indices and the reflectance, at normal incidence, hold well below the gap and above the vibrations, and the polarisability is by Clausius and Mossotti's relation.", "Tensors have x along a and y in the plane of a and b, and a Born tensor is that of the atom at its site's listed position, with a row for each direction of the field.", "The listed frequencies are harmonic, at Γ and transverse, with each degenerate set given once. Stability away from Γ wasn't calculated.", "The remaining notes are on the crystal's structure and ground state.", "The gap in r²SCAN is typically 20 to 30% too narrow, by our tests."], "caution": "Some of these results are doubtful; see the notes after them.", "values": {"static_permittivity": 13.0, "electronic_permittivity": 6.64, "ionic_permittivity": 6.32, "refractive_index": 2.58, "principal_refractive_indices": [2.577, 2.577, 2.577], "birefringence": 0.0, "reflectance_below_the_gap": 0.194, "electronic_polarisability_Å3_per_formula_unit": 9.96, "static_permittivity_tensor": [[13.0, 0, 0], [0, 13.0, 0], [0, 0, 13.0]], "electronic_permittivity_tensor": [[6.64, 0, 0], [0, 6.64, 0], [0, 0, 6.64]], "born_charges_e": [{"site": "Cd", "mean": 2.72, "tensor": [[2.72, 0.13, -0.18], [-0.18, 2.72, 0.13], [0.13, -0.18, 2.72]]}, {"site": "S", "mean": -1.36, "tensor": [[-1.36, 0.24, 0.25], [0.25, -1.36, 0.24], [0.24, 0.25, -1.36]]}], "infrared_active_frequencies_cm-1": [54, 87, 145, 190, 231], "permittivity_that_each_adds": [0.11, 0.47, 4.56, 0.97, 0.2], "other_optical_frequencies_cm-1": [57, 76, 158, 207, 216, 239, 246, 495, 498], "highest_polar_longitudinal_frequency_cm-1": 240}, "structure": {"cell": {"a": 6.346}, "sites": [["Cd", "4a", 0, 0, 0], ["S", "8c", 0.4054, 0.4054, 0.4054]], "relaxed_in": "r²SCAN", "starting_structure": "a calculated one from the Materials Project"}, "ground_state": {"method": "r²SCAN", "program": "dft", "energy_above_hull_meV_per_atom": 51, "magnetic_order": "none"}, "notes_on_the_results": {"notes": ["The k-mesh may be coarse for the vibrations. It wasn't refined further, since a small error in their forces would change the static permittivity by under 4%.", "Of the 6.32 that the ions add to the mean permittivity, 4.56 comes from the vibration at 145 cm⁻¹ (kinetic energy 56% S and 44% Cd) and 0.97 from that at 190 cm⁻¹ (86% S and 14% Cd). The lowest vibration that adds 0.1 or more is at 54 cm⁻¹ (89% Cd and 11% S), and adds 0.11. The polar vibrations' mean frequency, weighted by what each adds and taken over inverse squares, is 135 cm⁻¹.", "The lowest optical vibration's kinetic energy is 89% Cd and 11% S, and the highest one's 100% S.", "The structure's symmetry forbids piezoelectricity."]}, "run_times": {"this_property": ["r²SCAN DFPT Γ-point phonons, permittivity and Born charges with their ground state (12 atoms, 54 k-points, further k-points of its own for the field's response): 17 s on 16 vCPUs (AMD EPYC)."]}}